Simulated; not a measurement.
{"formula": "HfTi3Ga2", "space_group": "Pmc2_1", "property": "relaxed structure and formation energy", "method": {"name": "r²SCAN", "program": "dft", "known_error": "On alloys and other crystals with few anions or none in our tests, it missed measured formation enthalpies by 0.05 eV per atom and volumes by 1.5% on average. Its competing phases and elements may have used any of our builds. Put on one zero, their energies agreed within 0.13 meV per atom in nine of ten, but about one magnetic run in fifty ended in another state."}, "notes": ["The values with spin–orbit coupling rest on a further run, with no atom moved and the spins started along c. All the others leave it out.", "The hull is built from a list of measured and predicted phases of these elements, in the same method. Most of those were relaxed by a learned potential and then loosely by DFT, which in a few left the potential's cell as it was.", "In our tests the cohesive energies of 22 transition metals missed by 0.4 eV per atom on average, and a compound carries its elements' errors in proportion.", "The states at the Fermi level are averaged over about 0.1 eV.", "A label such as Ti1 counts that element's sites, in the structure's order.", "The formation energy is relative to hcp Hf, ω-Ti (lower in r²SCAN than its usual form) and α-Ga.", "Our list of phases has no other structure of this formula, so none was compared.", "r²SCAN can give a metal moments that are too large, or that the real one lacks, and can choose the wrong order."], "values": {"formation_energy_eV_per_atom": -0.412, "energy_above_hull_meV_per_atom": 67, "cohesive_energy_eV_per_atom": 4.76, "band_gap_eV": 0.0, "states_at_fermi_level_per_eV_per_atom": 0.61, "unenhanced_sommerfeld_coefficient_mJ_per_K2_per_mol_of_atoms": 1.44, "density_g_per_cm3": 7.28, "volume_Å3_per_atom": 17.54, "magnetic_order": "antiferromagnetic", "kind_of_order_is_decided_in_this_method": true, "net_moment_μB_per_formula_unit": 0.0, "formation_energy_with_spin_orbit_eV_per_atom": -0.413, "band_gap_with_spin_orbit_eV": 0.0, "states_at_fermi_level_with_spin_orbit_per_eV_per_atom": 0.61, "dimensions_of_bonding": 3, "is_polar": true, "nearest_neighbours_Å": {"Ti–Ga": 2.59, "Hf–Ga": 2.79}, "neighbours": {"Hf": "5 Ga (2 at 2.79, 2 at 2.87 and 1 at 2.90 Å), 6 Ti (2 at 3.03, 2 at 3.07 and 2 at 3.33 Å) and 2 Hf at 3.39 Å", "Ti1": "4 Ga (1 at 2.59, 2 at 2.65 and 1 at 2.72 Å) and 8 Ti at 2.77 to 3.39 Å", "Ti2": "4 Ga (2 at 2.66, 1 at 2.69 and 1 at 2.71 Å), 4 Ti (2 at 2.77 and 2 at 3.39 Å) and 4 Hf (2 at 3.03 and 2 at 3.07 Å)", "Ti3": "5 Ga (2 at 2.77, 2 at 2.82 and 1 at 2.89 Å), 6 Ti (2 at 2.99, 2 at 3.04 and 2 at 3.39 Å) and 2 Hf at 3.33 Å", "Ga1": "8 Ti at 2.59 to 2.82 Å and 1 Hf at 2.90 Å", "Ga2": "5 Ti at 2.65 to 2.89 Å and 4 Hf (2 at 2.79 and 2 at 2.87 Å)"}, "shortest_distances_of_other_pairs_Å": {"Ga–Ga": 3.39}, "lowest_mixture_of_other_formulas": [{"formula": "Hf3Ti2Ga3", "space_group": "P6_3/mcm", "share_of_atoms": 0.444, "formation_energy_eV_per_atom": -0.56, "structure_is_from": "the Materials Project"}, {"formula": "Ti2Ga", "space_group": "P6_3/mmc", "share_of_atoms": 0.333, "formation_energy_eV_per_atom": -0.46, "structure_is_from": "the Materials Project"}, {"formula": "Ti3Ga", "space_group": "P6_3/mmc", "share_of_atoms": 0.222, "formation_energy_eV_per_atom": -0.346, "structure_is_from": "the Materials Project"}], "energy_above_that_mixture_meV_per_atom": 67}, "structure": {"cell": {"a": 3.388, "b": 8.528, "c": 7.287}, "sites": [["Hf", "2a", 0, 0.0895, 0], ["Ti", "2a", 0, 0.3337, 0.4342], ["Ti", "2b", 0.5, 0.1726, 0.6697], ["Ti", "2b", 0.5, 0.4148, 0.1009], ["Ga", "2a", 0, 0.3843, 0.803], ["Ga", "2b", 0.5, 0.1224, 0.3021]], "relaxed_in": "r²SCAN", "before_relaxation": {"source": "a calculated one from the Alexandria database", "space_group": "Pmc2_1", "cell": {"a": 3.476, "b": 8.431, "c": 7.212}, "sites": [["Hf", "2a", 0, 0.0888, 0], ["Ti", "2a", 0, 0.3364, 0.4333], ["Ti", "2b", 0.5, 0.1679, 0.6677], ["Ti", "2b", 0.5, 0.4154, 0.0988], ["Ga", "2a", 0, 0.3823, 0.8007], ["Ga", "2b", 0.5, 0.1256, 0.3004]]}}, "notes_on_the_results": {"notes": ["DFT reaches this structure both by itself and after a learned potential has taken the relaxation's first steps. No distortion of lower symmetry was looked for, except any that an order of spins or orbitals brings, so the crystal may be unstable against one."]}, "run_times": {"relaxation_and_ground_state": ["The learned potential PET-MAD, first guess at the structure, which DFT may not use (12 atoms): 15 s on 4 vCPUs (Intel Xeon).", "r²SCAN single point, 3 runs (12 atoms): from 27 s (216 k-points, light settings) to 44 s (63 k-points, spin-polarised) on 4 vCPUs (Intel Xeon), summing to 1.7 min.", "r²SCAN single point, 48 runs (spin-polarised): from 11 s (12 atoms, 216 k-points, light settings) to 4.2 min (24 atoms, 120 k-points, light settings) on 16 vCPUs, summing to 42 min.", "r²SCAN relaxation, 7 runs (spin-polarised): from 15 s (12 atoms, 72 k-points, 5 steps) to 73 s (12 atoms, 192 k-points, 4 steps) on 16 vCPUs, summing to 5.7 min.", "r²SCAN single point (12 atoms, 40 k-points, spin-polarised): 7.2 min on 4 vCPUs (Intel Xeon).", "r²SCAN single point with band energies (24 atoms, 200 k-points, bands at 110 k-points, spin-polarised): 2.7 min on 16 vCPUs (Intel Xeon).", "r²SCAN single point with density of states (24 atoms, 48 k-points, 384-point k-mesh for the density of states, spin-polarised): 36 s on 16 vCPUs (AMD EPYC).", "r²SCAN+SOC single point with density of states (24 atoms, 48 k-points, 384-point k-mesh for the density of states): 6.3 min on 16 vCPUs (Intel Xeon).", "Together these used 16 vCPU-hours."]}}